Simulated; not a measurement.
{"property": "capture of carriers at a defect's level", "host": "wurtzite AlN", "formula": "AlN", "space_group": "P6_3mc", "defect": "Ge on a site of Al next to an interstitial N", "symbol": "Ge_Al–N_i", "level": "(+2/+1)", "series": ["Capture at the levels of Ge_Al–N_i in wurtzite AlN", "Capture at the (+2/+1) level of Ge_Al in wurtzite AlN, alone and with a neighbouring defect", "Capture at the (+2/+1) level of N_i in wurtzite AlN, alone and with a neighbouring defect"], "method": "Every value is calculated by DFT, and not measured, in our plane-wave PAW DFT code. Each is under its method's name: the screened hybrid HSE06; DD-r²SCAN, which is r²SCAN with a share of 1/ε∞ = 0.236 of unscreened exact exchange; the middle-range hybrid HISS; or plain r²SCAN, whose gap is too narrow. The cell has 160 sites, on r²SCAN's lattice, with one mean-value k-point and smooth cutoffs centred on 480 eV (HSE06 and HISS) and 510 eV (DD-r²SCAN and r²SCAN). Each charge's start came from a search of many sites, shapes and spins in r²SCAN and HSE06, on an earlier build. HSE06 relaxed those starts. To find two states that a downhill path joins, one charge's structure is then given the other charge and relaxed. Each method relaxed both states at those spins, and followed each along the line through the minima, with closed shells kept unpolarised. Lower electronic states were searched for at both minima's structures, and not at the other points. The points take a looser SCF tolerance than the default, which moved a test's energy by under 0.2 meV. Where the carrier leaves its orbital on the defect, the difference of the two curves is extended as a straight line. Levels have Kumagai and Oba's correction (Phys. Rev. B 89, 195205), and count from that method's own band edges. The ions beyond the cell are added, as a second vibration that a point charge displaces, to the relaxation energies, Huang–Rhys factors, light, barriers and cross-sections. Cross-sections follow Alkauskas, Yan and Van de Walle (Phys. Rev. B 90, 075202), on each method's anharmonic curves. All take HSE06's electron–phonon coupling with the bands within 26 meV of the edge, uncorrected for the cell's charge, and a point charge's Sommerfeld factor at HSE06's harmonic mean mass. That analysis is by our own code. There is no spin–orbit coupling, dispersion term, vibrational entropy or narrowing of the gap by vibrations.", "lab_check": {"result": "This kind missed most of the marks that were set before it was compared with measurements. Only its levels passed. The figures are HSE06's, mostly for Si, Ge and GaN, and no gate oxide or silicon nitride was checked.", "levels": "Passed in HSE06 and DD-r²SCAN, and missed in the other two. 55 of 57 were found, and missed by 0.13 eV on average (10% of the gap), and by up to 0.67. DD-r²SCAN's missed by 0.13, HISS's by 0.18 and r²SCAN's by 0.28. Differences within a host missed by 0.14 eV, which is 90% of their mean size, though those over 0.2 eV had the right sign in 93% of pairs. The only three in oxides (Ga₂O₃ and ZnO) were all about 0.4 eV too shallow (34 to 71% of their depth). HSE06's gaps of GaN and AlN are 8% too narrow, and the other hybrids' 5 to 16% too wide. Oxides' gaps may be further off.", "relaxation_energies": "Missed. 20 were too large by 0.17 eV on average (53% of the measured mean), as an offset and not a factor, and the other hybrids' were larger still. In GaN about 0.07 eV of that comes from how the measured ones are defined. Changes within a host were good to 28%, and those over 0.1 eV had the right sign in 96% of pairs. Ten phonon energies were 37% too low, largely as they leave out the ions beyond the cell.", "light": "Missed. All 16 energies were too low, by 0.45 eV on average (17%; DD-r²SCAN's missed by 12% and HISS's by 11%) and by up to 1.3 in ZnO, though changes over 0.2 eV within a host all had the right sign. Ten widths in GaN were within 11% on average, but their order was unreliable.", "cross_sections": "Missed badly. 30 of 44 got a value. The 16 that release under three times their relaxation energy were off by a median factor of 10, and by up to 10⁵. The other 14 were off by a median factor of about 6,000, and by up to 10¹⁰ or more, nearly all too low, as were all 7 at attractive centres.", "barriers": "Missed. The cross-sections' own had a value for only 11, which missed by 0.02 eV on average, or as much as their size. Of the 16 classical barriers on the curves, 8 were under 0.1 eV, and the rest were 0.12 to 2.3 eV. So a high barrier or a small cross-section here doesn't show that the real capture is slow."}, "known_error": "A random sample, of 69 levels of 25 defects, was repeated in HSE06 in a cell about twice as large, at one k-point. In gaps over 2 eV the levels moved by 0.3% of the gap on average, the relaxation energies by 1.5% of their mean and the barriers by 5% of theirs. In narrower gaps those were 1.3%, 7% and 27%, the last mostly in a few cases. Cross-sections typically moved under twofold, but at worst by over 10⁵ (in Ge). By the later, fuller set of those repeats, about one in nine distances between the minima, and one in seven Huang–Rhys factors, moved by 10% or more. Searching 26 crossings in all coordinates changed their barriers by about 20% of their mean, and lowered 5 by over 0.1 eV. In a small cell, VASP's HSE06 repeated 172 sums of the two relaxation energies to 0.3% of their mean in the wider gaps, and to 0.5% in the narrower. In one more it ended in another electronic state, and was 55% higher. A barrier that rests on an extended curve is rough. Searching 61 defects again, with three times the random moves, found a lower state at 7 of their 183 stable charges (4%).", "definitions": "Q is the mass-weighted distance along the straight line from the higher charge's minimum (x = 0) to the lower's (x = 1). A charge's relaxation energy is its energy at the other's structure above its own minimum. Its phonon energy is from the cell's curvature along Q about that minimum, and its Huang–Rhys factor counts the phonons in its relaxation. A barrier on the curves is the least classical energy at which the two states meet, with the carrier at its band's edge. Tunnelling or a crossing off the line can make a real activation energy far lower, and a repulsive centre's field adds to it. Marcus's is (released − λ)²/4λ, for the mean relaxation energy λ, where the two are within twofold. A capture is inverted if it releases more than the final charge's relaxation energy. Light's energies are vertical ones, between the level and that band's edge. They're given where they lie in the gap and both charges keep the carrier on the defect, and don't show that it glows. A width is at half height, for a Gaussian. It takes one vibration along the line for all those in the cell, and so is narrower than they would give wherever soft and stiff ones both take part. A cross-section is for direct capture by many phonons alone, into one final structure, and is the coefficient over √(3kT/m), with the density-of-states mass. It leaves out capture through excited or hydrogen-like states, other vibrations, Auger capture and light, so a real one can be far larger. The carrier is taken to be in its band, though many oxides trap holes by themselves. A host's atom between the sites, with an empty site beside it, has sometimes just swung aside by about 1 Å, with its bonds whole. A small v is a vacancy.", "notes_with_values_in_HSE06_unless_they_name_another_method": ["Some of these results are doubtful; see the notes after them."], "band_gap_eV": {"HSE06": 5.59, "DD-r²SCAN": 6.65, "HISS": 6.62, "r²SCAN": 4.91}, "level_above_valence_band_eV": {"HSE06": 1.35, "DD-r²SCAN": 1.89, "HISS": 1.78, "r²SCAN": 0.85}, "distance_between_the_minima_u½Å": {"HSE06": 2.25, "DD-r²SCAN": 2.21, "HISS": 2.17, "r²SCAN": 2.24}, "longest_move_of_an_atom_Å": {"HSE06": 0.37, "DD-r²SCAN": 0.37, "HISS": 0.35, "r²SCAN": 0.38}, "part_of_each_relaxation_energy_from_ions_beyond_the_cell_eV": 0.2, "states": [{"charge": 2, "net_spin_μB": 2, "structure_in_HSE06": "One Ge lies 0.30 Å from a 4-fold site of Al, with 4 N at 1.82 to 1.89 Å. One N lies 0.65 Å from a 4-fold site of N, with 1 N at 1.26 Å and 2 Al at 1.90 Å. Those two atoms are 2.66 Å apart. Of the host's other atoms, these have drawn apart: N–Al from 1.89 to 2.62 Å and N–Al from 1.89 to 2.63 Å.", "relaxation_energy_eV": {"HSE06": 1.24, "DD-r²SCAN": 1.32, "HISS": 1.35, "r²SCAN": 1.13}, "phonon_energy_meV": {"HSE06": 41, "DD-r²SCAN": 43, "HISS": 44, "r²SCAN": 40}, "Huang_Rhys_factor": {"HSE06": 27.0, "DD-r²SCAN": 28.0, "HISS": 28.0, "r²SCAN": 25.0}}, {"charge": 1, "net_spin_μB": 1, "structure_in_HSE06": "One Ge lies 0.30 Å from a 4-fold site of Al, with 4 N at 1.83 to 1.86 Å. One N lies 0.80 Å from a 4-fold site of N, with 1 N at 1.34 Å and 3 Al at 1.85 to 2.22 Å. Those two atoms are 2.51 Å apart. Of the host's other atoms, these have drawn apart: N–Al from 1.89 to 2.54 Å and N–Al from 1.89 to 2.57 Å.", "relaxation_energy_eV": {"HSE06": 1.03, "DD-r²SCAN": 1.06, "HISS": 1.1, "r²SCAN": 0.97}, "phonon_energy_meV": {"HSE06": 45, "DD-r²SCAN": 45, "HISS": 46, "r²SCAN": 44}, "Huang_Rhys_factor": {"HSE06": 20.0, "DD-r²SCAN": 21.0, "HISS": 21.0, "r²SCAN": 19.0}}], "electron_capture": {"reaction": "Ge_Al–N_i(+2) + e⁻ → Ge_Al–N_i(+1)", "centre": "attractive", "energy_released_eV": {"HSE06": 4.25, "DD-r²SCAN": 4.76, "HISS": 4.84, "r²SCAN": 4.06}, "barrier_rests_on_an_extended_curve_in": "HSE06", "barrier_on_the_curves_eV": {"HSE06": "over 2.5", "DD-r²SCAN": "over 2.5", "HISS": "over 2.5", "r²SCAN": "not found, as the level stops moving"}, "Marcus's_barrier_eV": {"HSE06": 2.12, "DD-r²SCAN": "over 2.5", "HISS": "over 2.5", "r²SCAN": 2.16}, "emitted_light_eV": {"HSE06": 3.21, "DD-r²SCAN": 3.69, "HISS": 3.74, "r²SCAN": 3.09}, "its_width_at_0_K_eV": {"HSE06": 0.49, "DD-r²SCAN": 0.5, "HISS": 0.51, "r²SCAN": 0.47}, "absorbed_light_that_frees_the_carrier_eV": {"HSE06": 5.49, "DD-r²SCAN": 6.07, "HISS": 6.19}, "doubts_on_the_cross_section": "In HSE06 the capture releases over three times its relaxation energy, where one vibration gives far too little, and other routes usually take over. An attractive centre often captures much faster through its hydrogen-like states.", "direct_multiphonon_cross_section_at_300_K_cm²": {"HSE06": "under 1e-24", "DD-r²SCAN": "under 1e-24", "HISS": "under 1e-24"}, "in_HSE06": {"coupling_eV_per_u½Å": 0.08, "coupling_taken_at": "Ge_Al–N_i(+1)", "Sommerfeld_factor_at_300_K": 22.0}}, "hole_capture": {"reaction": "Ge_Al–N_i(+1) + h⁺ → Ge_Al–N_i(+2)", "centre": "repulsive", "energy_released_eV": {"HSE06": 1.35, "DD-r²SCAN": 1.89, "HISS": 1.78, "r²SCAN": 0.85}, "barrier_on_the_curves_eV": {"HSE06": 0.0, "DD-r²SCAN": 0.07, "HISS": 0.03, "r²SCAN": 0.02}, "Marcus's_barrier_eV": {"HSE06": 0.01, "DD-r²SCAN": 0.1, "HISS": 0.06, "r²SCAN": 0.01}, "emitted_light_eV": {"HSE06": 0.11, "DD-r²SCAN": 0.58, "HISS": 0.43}, "absorbed_light_that_frees_the_carrier_eV": {"HSE06": 2.38, "DD-r²SCAN": 2.95, "HISS": 2.87, "r²SCAN": 1.82}, "doubts_on_the_cross_section": "The coupling along the line is very weak, as it is where symmetry forbids it, so other vibrations, or a band just past the edge, may carry the capture.", "direct_multiphonon_cross_section_at_300_K_cm²": {"HSE06": 1.3e-19, "DD-r²SCAN": 2.6e-20, "HISS": 5.3e-20, "r²SCAN": 7.4e-20}, "its_range_among_the_hybrids_in_decades": 0.7, "in_HSE06": {"coupling_eV_per_u½Å": 0.0032, "coupling_taken_at": "Ge_Al–N_i(+2)", "Sommerfeld_factor_at_300_K": 0.0011, "coefficient_at_300_K_cm³_per_s": 1.2e-12, "cross_section_cm²": {"150 K": 1.8e-20, "450 K": 3e-19}, "its_activation_energy_near_300_K_eV": 0.06}}, "agreement_between_methods": {"the_level_lies": {"in the gap's lower half": "HSE06, DD-r²SCAN, HISS and r²SCAN"}, "the_lower_barrier_on_the_curves_is": {"the hole's": "HSE06, DD-r²SCAN and HISS"}, "the_electron's_capture_is": {"inverted": "HSE06, DD-r²SCAN, HISS and r²SCAN"}, "the_hole's_capture_is": {"inverted": "HSE06, DD-r²SCAN and HISS", "not inverted": "r²SCAN"}, "range_of_λ_among_the_hybrids_as_percent_of_its_mean": 7}, "atoms_in_HSE06": {"orbital_that_takes_the_carrier": "By Löwdin's projections at x = 0.5 and one k-point, which can make like atoms differ, it has 54% on N1 (mostly p) and 14% on N2 (mostly p), and 1% on the half of the atoms that is furthest from the defect.", "bonds_and_near_distances_that_change_most_Å_from_+2_to_+1": ["Al4–N1 2.783 → 2.216", "Al4–N6 1.884 → 2.004", "N2–N1 1.259 → 1.339", "Al3–N2 1.954 → 1.884", "N2–Ge1 1.892 → 1.833", "Al1–N1 1.903 → 1.848"], "columns": "atom | place at x = 0, in Å from the defect's middle | move to x = 1, in Å | moments at x = 0 and 1, in μB | Bader charges likewise", "nearest_atoms": ["N1 | -1.14 -0.67 -0.14 | 0.12 0.06 0.35 | 0.76 0.26 | -0.88 -1.36", "Ge1 | 1.14 0.67 0.14 | 0.00 0.00 -0.03 | 0.08 0.02 | 2.12 2.12", "N2 | -0.25 -0.14 -0.85 | 0.01 0.00 0.08 | 0.68 0.48 | -0.82 -1.01", "N3 | 2.51 -0.36 -0.50 | 0.03 0.00 0.00 | 0.03 0.01 | -2.17 -2.19", "N4 | 0.94 2.37 -0.49 | 0.02 0.03 0.00 | 0.03 0.01 | -2.17 -2.19", "N5 | 0.89 0.51 1.96 | 0.04 0.03 -0.01 | 0.00 0.00 | -2.17 -2.18", "Al1 | -0.73 -2.48 0.24 | -0.02 0.05 0.01 | 0.05 0.03 | 2.48 2.48", "Al2 | -2.50 0.61 0.25 | 0.05 -0.04 0.01 | 0.05 0.04 | 2.48 2.48", "Al3 | -0.60 -0.35 -2.77 | -0.01 0.00 0.15 | 0.05 0.03 | 2.49 2.49", "Al4 | -0.71 -0.41 2.60 | -0.01 -0.01 -0.20 | 0.01 0.00 | 2.49 2.50", "N6 | -0.66 -0.38 4.48 | 0.00 0.00 -0.08 | 0.00 0.00 | -2.47 -2.46"]}, "curves_in_HSE06": {"columns": "x | Q in u½Å | the cell's energy in eV above its own minimum, of Ge_Al–N_i(+2) | of Ge_Al–N_i(+1). Brackets mark a point that the curve leaves out, as one charge's electrons are changing their state there or before it, and a dash one that wasn't obtained.", "points": ["-1.59 | -3.58 | 2.611 | (4.653)", "-1.18 | -2.65 | 1.408 | 3.259", "-0.77 | -1.74 | 0.601 | 2.224", "-0.37 | -0.83 | 0.138 | 1.424", "0.00 | 0.00 | 0.000 | 0.834", "0.25 | 0.56 | 0.064 | 0.506", "0.50 | 1.12 | 0.257 | 0.244", "0.75 | 1.68 | 0.582 | 0.067", "1.00 | 2.25 | 1.043 | 0.000", "1.37 | 3.07 | 1.979 | 0.193", "1.63 | 3.66 | (2.649) | 0.656", "1.87 | 4.20 | – | 1.471", "2.08 | 4.67 | – | 2.689"]}, "host_crystal": {"primitive_cell_Å": ["3.1071 0.0000 0.0000", "-1.5536 2.6908 0.0000", "0.0000 0.0000 4.9789"], "supercell_matrix": [[-4, 0, 0], [1, -2, 2], [2, 5, 0]], "nearest_image_Å": 12.4, "means_over_directions_in_r²SCAN": {"optical_permittivity": 4.24, "static_permittivity": 8.23, "mean_longitudinal_optical_phonon_meV": 113}, "masses_of_one_band_and_valley_in_HSE06": {"electron": {"density_of_states": 0.3, "harmonic_mean": 0.3}, "hole": {"density_of_states": 1.6, "harmonic_mean": 0.64}}}, "notes_on_the_results": {"notes_with_values_in_HSE06_unless_they_name_another_method": ["In the search for starts this pair at +2 lay above its separated parts at every Fermi level, so there it isn't bound, and would last only while they can't move.", "In r²SCAN the level stops moving along the line before it reaches the conduction band. An excited state, which an extended curve may follow, or other motions could still take it there, so this doesn't show that electrons are captured slowly."]}, "run_times": ["HSE06 relaxation and search for lower electronic states in our DFT code, 3 runs (161 atoms): 16 to 19 s each on one H100.", "HSE06 in our DFT code: both charges' relaxations, the points of both curves, and the searches for lower electronic states (161 atoms): 133 s on one H100.", "HSE06 relaxation of the perfect supercell, and band edges in the primitive cell, in our DFT code (160 atoms): 16 s on one H200.", "HSE06 electron–phonon couplings with the band edges in our DFT code (161 atoms): 94 s on one H100.", "DD-r²SCAN in our DFT code: both charges' relaxations, the points of both curves, and the searches for lower electronic states (161 atoms): 215 s on one H100.", "DD-r²SCAN relaxation of the perfect supercell, and band edges in the primitive cell, in our DFT code (160 atoms): 17 s on one H200.", "HISS in our DFT code: both charges' relaxations, the points of both curves, and the searches for lower electronic states (161 atoms): 181 s on one H100.", "HISS relaxation of the perfect supercell, and band edges in the primitive cell, in our DFT code (160 atoms): 34 s on one H200.", "r²SCAN in our DFT code: both charges' relaxations, the points of both curves, and the searches for lower electronic states (161 atoms): 821 s on 32 vCPUs (AMD EPYC 9755).", "r²SCAN relaxation of the perfect supercell, and band edges in the primitive cell, in our DFT code (160 atoms): 12 s on one H200."]}